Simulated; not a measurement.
{"material": "amorphous Al₀.₆Si₀.₄O₁.₇ on monolayer WS₂", "family": "amorphous insulators on monolayer channels", "design": {"channel": "WS2", "host": "Al", "guest": "Si", "share": 0.4, "nitrogen": 0}, "what": "band alignment of amorphous Al₀.₆Si₀.₄O₁.₇ and monolayer WS₂, as the mean of 16 stacks", "method": "A stack is periodic, with one perfect trigonal prismatic sheet of 12 formula units between the two faces of a film of the insulator. The film was melted and quenched alone by the learned potential PET-MAD, with every mass set to 25 u, and four hydrogens on each face, which extra anions balance (two H₂O in an oxide). Restraints kept it within 21 Å, the anions apart, and each hydrogen on an anion near its face. That potential, with D3's dispersion, laid the sheet on the film and set the stack's height. Then r²SCAN+rVV10 relaxed its atoms for up to about eight steps at Γ, and r²SCAN at one other k-point lined up the sheet and the film's middle by the potentials at their atoms. The insulator's edges are medians over 6 cells of the glass alone, which PET-MAD quenched and r²SCAN relaxed. They are from PBE0 with 1/ε∞ of exact exchange, in one snapshot of PET-MAD's zero-point and 300 K vibrations. The sheet is cut from the 2H crystal, as r²SCAN+rVV10 relaxes that. Its edges are the free sheet's in HSE06, each moved as spin–orbit coupling moves r²SCAN's. The code is our DFT code, but for the crystal, the spin–orbit shifts and the glass's ε∞, which are VASP's. The optical permittivity is from r²SCAN in VASP.", "check_against_measurements": {"summary": "This method failed its check, against 20 barriers for holes by photoemission on MoS₂ and WS₂ of one or more layers. A change of insulator was 1.31 eV off (root mean square), where 0.5 was allowed and predicting no change gives 1.28. The values were 1.0 eV off, and the worst, one each of TiO₂ and ZnO, 2.5 eV. Three changes of channel on silica were 0.95 eV off, against 0.57. Six conduction edges by internal photoemission were from 0.4 eV too low to 1.4 eV too high. These figures are from before hydrogen was tethered to the anions in the melt. The channel's gap, which the barrier for electrons subtracts, is unchecked, as are the density, the permittivity and the bonds.", "properties": {}}, "caveats": ["The barriers rest on the dipoles of the film's faces, which the potential and the assumed amount of hydrogen set, and the standard errors leave that out. The potential feels no long-range field, and nothing keeps a film unpolarised. So a stack's barriers are for the film's middle, between faces whose own can differ by 2 eV. An insulator that is grown on a sheet may meet it quite differently, and its screening of the sheet's gap isn't included.", "A stack has a gap if r²SCAN gives it over 0.3 eV at its one k-point. The others are averaged in, and the mean is unsound if they are the majority.", "By our own rule, a cell is partly crystallised if its cations' strongest Bragg peak is over half a perfect crystal's. Glassy ones have 0.15 to 0.4 of it, and some lie between.", "The hybrid's gaps of these glasses can miss those of real films by about 2 eV either way. Silica's is 9.9 eV against a measured 8.9 (Afanas'ev and Stesmans, 2000).", "The quick quench leaves defects in some films, such as molecules of water, or silicon with under four anions."], "against_photoemission": "This very pair wasn't compared. In the check's Al₂O₃ on monolayer WS₂, the barrier for holes is 0.32 eV above one group's measured value. This design may miss by another amount.", "percent_of_stacks_with_a_gap": 100.0, "channel_gap_ev": 2.09, "values": {"electron_barrier_ev": 2.012, "hole_barrier_ev": 4.038, "insulator_gap_ev": 8.139, "density_g_cm3": 2.423, "optical_permittivity": 2.313}, "standard_errors_of_sampling": {"electron_barrier_ev": 0.171, "hole_barrier_ev": 0.159, "insulator_gap_ev": 0.098, "density_g_cm3": 0.053, "optical_permittivity": 0.035}, "standard_deviation_between_stacks_ev": 0.623, "with_the_glass_edges_from": {"r2scan": {"electron_barrier_ev": 1.031, "hole_barrier_ev": 1.698}, "hse06": {"electron_barrier_ev": 1.273, "hole_barrier_ev": 2.564}, "dielectric_dependent_pbe0_at_rest": {"electron_barrier_ev": 2.175, "hole_barrier_ev": 4.178}}, "partly_crystallised_but_counted_with_the_rest": {"stacks": "0 of 16", "cells_of_the_glass": "0 of 6"}, "estimate_for_four_sheets": {"how": "No such stack was calculated. Four free sheets' edges are placed by the potentials at their outermost sheet's atoms, in the monolayer's line-up. They are from a 6×6 k-mesh, which can widen the gap by about 0.1 eV.", "electron_barrier_ev": 2.047, "hole_barrier_ev": 4.419, "channel_gap_ev": 1.674}, "definitions": "The barrier for holes is the channel's valence edge less the insulator's, and that for electrons is the insulator's conduction edge less the channel's. By our own rule, the glass's valence edge passes over one filled level for every 20 anions, which in oxides usually puts it 0.2 to 0.7 eV under the highest, and with nitrogen can put it further. Its conduction edge passes over up to as many empty levels that are spread over fewer than ten atoms.", "run_times": ["r²SCAN and HSE06 on the channel in our DFT code, 2 runs (3 to 12 atoms): 22 to 28 s each on 16 vCPUs (AMD EPYC, Intel Xeon).", "melt, quench and vibrations of the glass with PET-MAD, 6 runs (116 atoms): 2,317 to 2,415 s each on 4 vCPUs (AMD EPYC).", "r²SCAN relaxation of the glass in our DFT code, 6 runs (116 atoms): 118 to 211 s each on 16 vCPUs (AMD EPYC, Intel Xeon).", "levels of the glass in our DFT code, once with HSE06 and twice with dielectric-dependent PBE0, 6 runs (116 atoms): 167 to 314 s each on 16 vCPUs (AMD EPYC, Intel Xeon).", "melt and quench of the film with PET-MAD, 16 runs (147 atoms): 955 to 2,383 s each on 4 vCPUs (AMD EPYC, Intel Xeon).", "relaxation of the sheet on the film with PET-MAD and D3, 16 runs (183 atoms): 334 to 704 s each on 4 vCPUs (AMD EPYC, Intel Xeon).", "r²SCAN+rVV10 relaxation of the stack in our DFT code, 16 runs (183 atoms): 50 to 267 s each on 16 vCPUs (AMD EPYC, Intel Xeon)."]}